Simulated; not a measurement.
{"formula": "SrCaAgGa", "space_group": "Amm2", "property": "optical response and colour of a metal", "method": {"name": "r²SCAN", "program": "dft", "known_error": "In our tests on 21 metals, its reflectance near 633 nm missed the measured one by 4 percentage points in the median, but by 19 to 28 in copper, TiN and AuAl₂, and in an earlier test by 38 in VN."}, "notes": ["The spectrum is that of independent particles, without local fields or spin–orbit coupling. The free electrons' damping isn't calculated, but taken as 0.1 eV. The transitions between bands are smeared by 0.1 eV, and their lifetimes, which would smooth peaks and dips, are left out.", "A reflectance is a flat surface's at normal incidence, and the colour is that of its mirror reflection in daylight. They and ε are means over polarisations. The film is free-standing and has that mean ε, and the sunlight is AM1.5G. The sphere is far smaller than the wavelength, and a value for a range is a mean over photon energy. The dip is the lowest clear local minimum from 390 to 750 nm, and its place is only rough.", "r²SCAN puts the filled d bands of Ag too high, so any transitions from them begin too low, in a true metal by some tenths of an eV.", "The lowest plasmon is taken as the first energy at which ε₁ rises through zero with an ε₂ under 2, or under 5 if that zero is sharp. The strongest peak of energy loss can lie far higher. Over 8 eV ε₁ often grazes zero, so the plasmon can be many eV wide, and another zero could have counted. Its energy hasn't been tested against measurement."], "values": {"unscreened_plasma_energy_of_free_electrons_eV": 3.95, "least_unscreened_plasma_energy_over_polarisations_eV": 2.78, "polarisation_of_plasmon_and_onset": "along a", "lowest_plasmon_eV": 9.98, "interband_onset_eV": null, "reflectance_percent": {"450 nm": 49, "550 nm": 55, "633 nm": 67, "650 nm": 68}, "permittivity_at_633_nm": {"ε1": -8.9, "ε2": 9.0}, "dip_in_reflectance": {"wavelength_nm": 410, "reflectance_percent": 46}, "interband_ε2": {"0.5 eV": 45, "0.75 eV": 39, "1 eV": 21, "1.25 eV": 20, "1.5 eV": 16, "2 eV": 8.0, "3 eV": 5.3, "5 eV": 3.8}, "plasmonic_quality_−ε1/ε2_at_633_nm": 0.99, "colour_CIELAB": {"L*": 81, "a*": 2, "b*": 8, "C*": 8}, "sunlight_absorbed_by_an_opaque_piece_percent": 37, "daylight_through_a_10_nm_film_percent": 44, "width_of_hyperbolic_range_eV": 0.0, "absorption_of_a_small_sphere_in_water_um2_per_um3": {"400 to 700 nm": 37, "700 to 1350 nm": 6.8}, "mean_interband_ε2_from_800_to_2500_nm": 27}, "structure": {"cell": {"a": 4.637, "b": 4.258, "c": 11.794}, "sites": [["Sr", "2a", 0, 0, 0], ["Ca", "2b", 0.5, 0, 0.2864], ["Ag", "2b", 0.5, 0, 0.5933], ["Ga", "2a", 0, 0, 0.7159]], "relaxed_in": "r²SCAN", "starting_structure": "a calculated one from the Alexandria database"}, "ground_state": {"method": "r²SCAN", "program": "dft", "energy_above_hull_meV_per_atom": 71, "magnetic_order": "none"}, "notes_on_the_results": {"notes": ["The free electrons' plasma energy is 3.95 eV (4.8 along a, 4.0 along b and 2.8 along c). The plasmon is given for light polarised along a, where the crystal conducts best. That polarisation's ε₁ first rises through zero at 4.18 eV, but with an ε₂ of 3.9 that is too damped to count as a plasmon. With such a loss a zero counts only if its width is under a fifth of its energy, and this one's width is 2.08 eV. The lowest zero that is sharp, or has little loss, is the plasmon at 9.98 eV.", "Up to 8 eV, the mean ε₂ of the transitions between bands has a local peak of 4.2 at 5.2 eV. For light polarised along a, the ε₂ of the transitions between bands is already over 1 at 0.3 eV, the lowest energy that is looked at, so no onset is given. A clear window, in which it stays under 1 just above the plasmon, is looked for only where the plasmon lies under 5 eV.", "At 633 nm, by axis, ε is −12 + 6.7i along a, −5.4 + 6.4i along b and −9.3 + 14i along c. Depending on the polarisation, it reflects 78% along a, 58% along b and 64% along c, a contrast of 19 points by the unrounded values.", "Between 0.5 and 5 eV, a small sphere of it in water absorbs with its most prominent peak at 3.52 eV, where its cross-section for each volume is 102 μm² per μm³ and ε is −2.8 + 2.6i for the polarisation that absorbs most. The sphere's plasmon needs ε₁ near −3.5 and a small ε₂.", "From 4.39 eV to 5.46 eV, ε₁ is negative for one polarisation and positive for another, and that is the widest of several such stretches. But to count as hyperbolic it has to be larger in size than ε₂ in both, and no such range is 0.05 eV wide. Within that stretch it comes nearest at 5.22 eV, where ε is −1.3 + 4.2i along a, −0.41 + 4.2i along b and 1.3 + 4.2i along c."]}, "run_times": {"this_property": ["r²SCAN single point with independent-particle optics (4 atoms, 480 k-points, 120-point k-mesh for the optics, 70 bands, k·p interpolation between the k-points): 43 s on 4 vCPUs (AMD EPYC)."]}}